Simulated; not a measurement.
{"formula": "Pr3Si2S8Cl", "space_group": "C2/c", "property": "electric field gradients and quadrupole couplings", "method": {"name": "r²SCAN", "program": "our DFT code", "known_error": "In our tests on 74 crystals, 83 quadrupole couplings of various elements lay typically 10% from the measured ones, and within 25% four times in five, though small ones can be far off."}, "notes": ["The gradients are for atoms at rest. Vzz is the tensor's principal value of largest size. A coupling is the size of eQVzz/h, for the isotope's tabulated quadrupole moment Q (Stone, IAEA, INDC(NDS)-0833, 2021). A site's number counts its element's sites in the structure's order.", "Any hyperfine field from the 4f moments of Pr is left out.", "The remaining notes are on the crystal's structure and ground state.", "Pr is calculated as trivalent, with its 4f electrons held in the core, so their moment and levels are left out. Its PAW file is pslibrary's, regenerated with an added f projector that was set by agreement with VASP.", "The gap in r²SCAN is usually too narrow, but the 4f levels that are left out, above all Pr's and Tb's, can really lie inside a wide gap, and make the real one narrower still."], "caution": "Some of these results are doubtful; see the notes after them.", "values": {"sites": {"Pr1": {"Vzz_1e21_V_per_m2": null}, "Pr2": {"Vzz_1e21_V_per_m2": null}, "Si": {"Vzz_1e21_V_per_m2": -0.86, "asymmetry": 0.1}, "S1": {"Vzz_1e21_V_per_m2": 9.0, "asymmetry": 0.18, "isotope": "33S", "quadrupole_coupling_size_MHz": 15.1, "highest_NQR_line_MHz": 7.6}, "S2": {"Vzz_1e21_V_per_m2": 9.17, "asymmetry": 0.15, "isotope": "33S", "quadrupole_coupling_size_MHz": 15.4, "highest_NQR_line_MHz": 7.73}, "S3": {"Vzz_1e21_V_per_m2": 8.74, "asymmetry": 0.1, "isotope": "33S", "quadrupole_coupling_size_MHz": 14.7, "highest_NQR_line_MHz": 7.35}, "S4": {"Vzz_1e21_V_per_m2": 7.72, "asymmetry": 0.47, "isotope": "33S", "quadrupole_coupling_size_MHz": 12.9, "highest_NQR_line_MHz": 6.7}, "Cl": {"Vzz_1e21_V_per_m2": -6.11, "asymmetry": 0.02, "Vzz_axis": "at 90° to its shortest bond (to Pr)", "isotope": "35Cl", "quadrupole_coupling_size_MHz": 12.1, "highest_NQR_line_MHz": 6.04}}}, "structure": {"cell": {"a": 15.709, "b": 7.717, "c": 11.068, "beta": 96.81}, "sites": [["Pr", "4e", 0, 0.1164, 0.25], ["Pr", "8f", 0.1937, 0.3788, 0.6867], ["Si", "8f", 0.1604, 0.0319, 0.031], ["S", "8f", 0.0657, 0.1554, 0.5536], ["S", "8f", 0.1465, 0.249, 0.1425], ["S", "8f", 0.1482, 0.0897, 0.843], ["S", "8f", 0.2158, 0.4267, 0.4155], ["Cl", "4e", 0, 0.4945, 0.25]], "relaxed_in": "r²SCAN", "starting_structure": "a measured one from the Crystallography Open Database"}, "ground_state": {"method": "r²SCAN", "program": "our DFT code", "energy_above_hull_meV_per_atom": 0, "magnetic_order_without_4f_moments": "none"}, "notes_on_the_results": {"notes": ["In 10²¹ V/m², Vzz comes out as +13.5 (asymmetry 0.93) at Pr1 and −9.25 (asymmetry 0.64) at Pr2. That isn't given as a value, since the 4f electrons are frozen as a round shell, which leaves out their own gradient.", "By Löwdin's projections, Cl's p orbital along the axis of Vzz holds 1.92 electrons, and the two across it 1.81 each on average. These counts move charge from anions to cations, so they compare only between sites with like neighbours, and to about 0.03 electron. In our tests an imbalance of under 0.2 electron followed the gradient poorly.", "Where the asymmetry is near 1, Vzz's sign and axis say little."]}, "run_times": {"this_property": ["Our DFT code, r²SCAN single point with electric field gradients (28 atoms, 72 k-points): 16 s on 16 vCPUs (AMD EPYC).", "Our DFT code, r²SCAN single point (28 atoms, 72 k-points): 17 s on 16 vCPUs (AMD EPYC).", "Together these used 8.8 vCPU-minutes."]}}